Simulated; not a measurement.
{"formula": "Eu2(CO3)3", "space_group": "C2", "property": "Mössbauer parameters", "of": {"nucleus": "151Eu"}, "method": {"name": "r²SCAN", "program": "dft", "known_error": "In our tests its isomer shifts missed 26 measured ones by 1.3 mm/s on average, of a range of 14."}, "notes": ["The parameters are for atoms at rest. Velocities are for the γ ray of 21.54 keV. The coupling is eQVzz, for the ground level's tabulated quadrupole moment Q of +903 mb (Stone, IAEA, INDC(NDS)-0833, 2021). A site's number counts its element's sites in the structure's order.", "The isomer shift is against EuF₃, from the density at the nucleus by a straight line that is fitted to the measured shifts of 26 sites. It spreads the shifts of Eu(II) about half as widely again as they are measured. For Eu(III) it has held only in oxides and a fluoride. Beside Cl and Br, r²SCAN left that ion partly divalent, and its shift 4 mm/s too low. We haven't compared this nucleus's calculated couplings with measured ones.", "Spin–orbit coupling is left out, which can move the gradients at and beside Eu. In our tests it moved some heavy elements' by next to nothing, and Bi's in Bi₂Se₃ by over half.", "The gradients are those of the magnetic state, whose order, uneven filling of the orbitals or slight distortion can give a site a gradient or an asymmetry that the structure's symmetry forbids.", "The remaining notes are on the crystal's structure and ground state.", "r²SCAN puts Eu's filled 4f levels too high, which narrows the gap of a compound of divalent Eu or closes it, and its volume can be 5% too small. It also binds trivalent Eu too weakly, by about 0.6 eV for each Eu atom beyond its usual error, in our test against measurement.", "Beside the open 4f shell of trivalent Ce, Eu or Yb, the gap in r²SCAN usually opens at the 4f levels, and was 4 to 8 times too narrow in our tests on five oxides.", "r²SCAN can choose the wrong magnetic order, or give one to a crystal that really has none."], "caution": "The crystal's structure or ground state is in some doubt; see the notes after the results.", "values": {"sites": {"Eu1": {"isomer_shift_mm_per_s": 0.2, "quadrupole_coupling_mm_per_s": null}, "Eu2": {"isomer_shift_mm_per_s": 0.4, "quadrupole_coupling_mm_per_s": null}}, "mean_isomer_shift_mm_per_s": 0.3}, "structure": {"cell": {"a": 13.096, "b": 9.282, "c": 9.263, "beta": 134.79}, "sites": [["Eu", "4c", 0.0273, 0, 0.2516], ["Eu", "4c", 0.0273, 0.4476, 0.3047], ["C", "2a", 0, 0.3088, 0], ["C", "2b", 0, 0.1419, 0.5], ["C", "4c", 0.1658, 0.7244, 0.4057], ["C", "4c", 0.2492, 0.4778, 0.8331], ["O", "2a", 0, 0.4472, 0], ["O", "2b", 0, 0.0027, 0.5], ["O", "4c", 0.0073, 0.2423, 0.1275], ["O", "4c", 0.0135, 0.2079, 0.6334], ["O", "4c", 0.0277, 0.7266, 0.2766], ["O", "4c", 0.129, 0.9714, 0.1095], ["O", "4c", 0.1309, 0.4861, 0.646], ["O", "4c", 0.2308, 0.604, 0.4606], ["O", "4c", 0.2329, 0.8445, 0.4751], ["O", "4c", 0.2466, 0.4764, 0.9693]], "relaxed_in": "r²SCAN", "starting_structure": "a guess, made by putting other elements into another crystal's structure, and relaxing or resizing it with learned potentials"}, "ground_state": {"method": "r²SCAN", "program": "dft", "energy_above_hull_meV_per_atom": 0, "magnetic_order": "ferromagnetic", "kind_of_order_is_decided_in_this_method": false}, "notes_on_the_results": {"notes": ["At Eu1 the calculation gives a quadrupole coupling eQVzz of +10.84 mm/s, from Vzz = +8.63 at 73° to its shortest bond (to O) and η = 0.39, with Vzz in 10²¹ V/m².", "At Eu2 the calculation gives a quadrupole coupling eQVzz of +9.11 mm/s, from Vzz = +7.25 at 81° to its shortest bond (to O) and η = 0.39, with Vzz in 10²¹ V/m².", "No quadrupole coupling is given as a value, since the f shell isn't half full, and this calculation can't be relied on for which of its orbitals are filled.", "No hyperfine field is given, since in our tests at Eu and Gd its contact part was 3 to 8 times the whole measured field.", "The remaining notes are on the crystal's structure and ground state.", "The crystal's relaxation began in space group I2_13 with 28 atoms in the primitive cell, and didn't keep that symmetry.", "Its Eu has a moment of about 6 μB, which marks it as trivalent, or nearly so. The real trivalent ion has no moment in its ground state, since its orbital moment, which is left out here, cancels its spin. r²SCAN also puts its one empty majority-spin 4f level at or just above the Fermi level, which closes any real gap or makes it far too narrow.", "The magnetic order is undecided, since an order that lay near or below parallel spins in rougher runs has no final run on this structure."]}, "run_times": {"this_property": ["r²SCAN single point with electric field gradients (56 atoms, 64 k-points, spin-polarised): 11 min on 16 vCPUs (Intel Xeon)."]}}